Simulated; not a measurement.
{"formula": "Li2TiVO4", "space_group": "P2/m", "property": "relaxed structure and formation energy", "method": {"name": "r²SCAN+U (U = 1.4 eV on Ti and 1 eV on V)", "program": "dft", "known_error": "On oxides and halides with a U in our tests, it missed measured formation enthalpies by 0.03 eV per atom and volumes by 1% on average. Its competing phases and elements may have used any of our builds. Put on one zero, their energies agreed within 0.13 meV per atom in nine of ten, but about one magnetic run in fifty ended in another state."}, "notes": ["A learned potential took the relaxation's first steps, and DFT finished it. No distortion of lower symmetry was looked for, except any that an order of spins or orbitals brings, so the crystal may be unstable against one.", "The hull is built from a list of measured and predicted phases of these elements, in the same method. Most of those were relaxed by a learned potential and then loosely by DFT, which in a few left the potential's cell as it was.", "The energies of the metals with a U, and of O₂, F₂ and Cl₂, each have a shift that is fitted to measured formation enthalpies.", "A label such as Li1 counts that element's sites, in the structure's order.", "The formation energy is relative to bcc Li, Ti's fitted energy, V's fitted energy and O₂'s fitted energy.", "The relaxed crystal is itself among the listed phases, one from the Materials Project.", "Its gap is called direct or indirect in the zone of the magnetic cell, which is twice as large as the crystal's primitive cell and folds its bands.", "In our tests on oxides, the gap in r²SCAN with a U missed measured ones by 0.5 eV on average, and was about as often too wide as too narrow.", "r²SCAN+U can choose the wrong magnetic order, or give one to a crystal that really has none."], "caution": "Some of these results are doubtful; see the notes after them.", "structure": {"cell": {"a": 5.055, "b": 2.95, "c": 5.135, "beta": 108.31}, "sites": [["Li", "1a", 0, 0, 0], ["Li", "1e", 0.5, 0.5, 0], ["Ti", "1f", 0, 0.5, 0.5], ["V", "1g", 0.5, 0, 0.5], ["O", "2m", 0.2287, 0, 0.7301], ["O", "2n", 0.2417, 0.5, 0.2636]], "relaxed_in": "r²SCAN+U (U = 1.4 eV on Ti and 1 eV on V)", "before_relaxation": {"source": "a calculated one from the Materials Project", "space_group": "P2/m", "cell": {"a": 5.138, "b": 2.98, "c": 5.218, "beta": 108.9}, "sites": [["Li", "1a", 0, 0, 0], ["Li", "1e", 0.5, 0.5, 0], ["Ti", "1f", 0, 0.5, 0.5], ["V", "1g", 0.5, 0, 0.5], ["O", "2m", 0.2294, 0, 0.7291], ["O", "2n", 0.2368, 0.5, 0.264]]}}, "values": {"formation_energy_eV_per_atom": -2.685, "energy_above_hull_meV_per_atom": 18, "band_gap_eV": 0.28, "gap_is_direct": false, "least_direct_gap_eV": 0.62, "density_g_per_cm3": 4.04, "volume_Å3_per_atom": 9.09, "magnetic_order": "antiferromagnetic", "kind_of_order_is_decided_in_this_method": false, "net_moment_μB_per_formula_unit": 0.0, "dimensions_of_bonding": 3, "is_polar": false, "nearest_neighbours_Å": {"Ti–O": 1.97, "Li–O": 2.06, "V–O": 2.07}, "neighbours": {"Li1": "6 O (2 at 2.06 and 4 at 2.11 Å) [LiO₆ octahedron, angles 84 to 96°]", "Li2": "6 O (2 at 2.16 and 4 at 2.19 Å) [LiO₆ octahedron, angles 85 to 95°]", "Ti": "6 O (2 at 1.97 and 4 at 2.01 Å) [TiO₆ octahedron, angles 86 to 94°]", "V": "6 O (2 at 2.07 and 4 at 2.09 Å) [VO₆ octahedron, angles 86 to 94°]", "O1": "2 Ti at 2.01 Å, 3 Li (1 at 2.06 and 2 at 2.19 Å) and 1 V at 2.07 Å", "O2": "1 Ti at 1.97 Å, 2 V at 2.09 Å and 3 Li (2 at 2.11 and 1 at 2.16 Å)"}, "shortest_distances_of_other_pairs_Å": {"Li–Li": 2.93, "Ti–V": 2.93, "Ti–Ti": 2.95, "V–V": 2.95, "Li–Ti": 2.96, "Li–V": 2.96}, "lowest_mixture_of_other_formulas": [{"formula": "Li4Ti2V3O9", "space_group": "P1", "share_of_atoms": 0.75, "formation_energy_eV_per_atom": -2.646, "structure_is_from": "our own calculations"}, {"formula": "Li2TiO3", "space_group": "C2/c", "share_of_atoms": 0.25, "formation_energy_eV_per_atom": -2.877, "structure_is_from": "the Materials Project"}], "energy_above_that_mixture_meV_per_atom": 18}, "notes_on_the_results": {"notes": ["Through its 6 O, Li1 shares edges with 6 Li, 4 Ti and 2 V, and corners with 6 V. Through its 6 O, Li2 shares edges with 6 Li, 2 Ti and 4 V, and corners with 6 Ti. Through its 6 O, Ti shares edges with 6 Li, 2 Ti and 4 V, and corners with 6 Li. Through its 6 O, V shares edges with 6 Li, 4 Ti and 2 V, and corners with 6 Li.", "Another structure of this formula, one from the Materials Project in space group P-1, lies 16 meV per atom below the crystal. That structure has a formation energy of −2.701 eV per atom and 9.1 Å³ per atom, and is listed with 24 atoms in its primitive cell. On its own mesh of k-points, that structure's gap is 1.1 eV in r²SCAN+U (a full calculation may find another magnetic order, and a gap that differs by about 1 eV).", "The magnetic order is undecided, since the lowest states are too close to rank with confidence.", "Against the structure on which the magnetic orders were first compared, the lowest one's relaxation strains the crystal by up to 2.0% and shifts atoms by up to 0.05 Å.", "Occupations of the d shells' natural orbitals, out of 1 for each spin, with U = 1.4 eV on Ti and 1 eV on V: Ti, 0.29, 0.27, 0.21 × 2, 0.18 in both spins; V, majority 0.94, 0.86, 0.85, 0.20 × 2 and minority 0.17 × 2, 0.08, 0.07 × 2.", "The electrons with a U may settle in several states, and this is the lowest that a search found in this cell."]}, "run_times": {"relaxation_and_ground_state": ["r²SCAN+U single point, 15 runs: from 7 s (8 atoms, 384 k-points, light settings) to 41 s (8 atoms, 420 k-points, spin-polarised, light settings) on 4 vCPUs (Intel Xeon), summing to 4.3 min.", "r²SCAN+U single point, 15 runs (spin-polarised): from 6 s (16 atoms, 210 k-points, light settings) to 51 s (32 atoms, 160 k-points) on 16 vCPUs, summing to 5.7 min.", "r²SCAN+U search for the lowest filling of the orbitals, 2 runs (spin-polarised, light settings): 17 s (16 atoms, 20 k-points) and 34 s (8 atoms, 45 k-points) on 4 vCPUs (Intel Xeon).", "r²SCAN+U relaxation, 5 runs (spin-polarised): from 14 s (8 atoms, 540 k-points, 8 steps) to 92 s (16 atoms, 320 k-points, 6 steps) on 16 vCPUs, summing to 4.3 min.", "r²SCAN+U single point with band energies, 3 runs (16 atoms, 320 k-points, spin-polarised): from 16 s (bands at 48 k-points) to 56 s (bands at 283 k-points) on 16 vCPUs (Intel Xeon), summing to 89 s.", "Together these used 3.4 vCPU-hours."]}}